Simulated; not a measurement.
{"formula": "Mn2CoZnN", "space_group": "P4/mmm", "property": "orbital make-up of the electronic states", "method": {"name": "r²SCAN, with Löwdin's projections of the states", "program": "our DFT code", "known_error": "In our tests on 61 crystals, our DFT code and VASP agreed within 0.05 eV on a centre and 1 point on a share nine times in ten, but another choice of orbitals often changes a share by 10 to 60% of itself, and typically moves a centre by 0.1 eV, or by 0.3 for an early metal's d and 0.7 for a metal's p."}, "notes": ["Our DFT code projects the states on free atoms' orbitals, made orthogonal by Löwdin's method, and our own script averages over energy, so counts and shares are approximate.", "A shell's centre is the mean energy of the middle 80% of its filled states, over all its element's atoms, and its marks are the means around their 10% and 90% points. Its count includes its share of the bonds, so a formally empty shell has one too.", "What a shell has below the lowest energy that is counted, as in the 2s bands of N, O and F, is left out, so its count can be short.", "In our tests against measurement (in arXiv:1505.05245 and arXiv:2007.11150), r²SCAN put the d states of Zn and Cd 1.6 to 3.2 eV too high.", "Energies are from the Fermi level, and states are counted down to −12 eV, or −17 for Zn 3d. A shell may have gaps between its marks, so its centre is a mean and needn't be a level. Weight in a distant band can pull a mark far out, and the centre too.", "Densities of states are of both spins, and are converged to about 5%, except beside narrow peaks and in dips. Those at the Fermi level are averaged over about 0.1 eV, so beside a steep edge they take in its tail.", "The rest of the states lies in shells that aren't named, such as most elements' outer s, or in no orbital, as between the atoms. Most metals' empty p shells aren't projected on, so their neighbours' counts and shares take in part of that weight.", "The remaining notes are on the crystal's structure and ground state.", "r²SCAN can give a metal moments that are too large, or that the real one lacks, and can choose the wrong order.", "r²SCAN's large moments on Mn made several metals' volumes over 5% too large in our tests."], "caution": "The crystal's structure or ground state is in some doubt; see the notes after the results.", "structure": {"cell": {"a": 3.939, "c": 3.755}, "sites": [["Mn", "2e", 0, 0.5, 0.5], ["Co", "1a", 0, 0, 0], ["Zn", "1c", 0.5, 0.5, 0], ["N", "1b", 0, 0, 0.5]], "relaxed_in": "r²SCAN", "starting_structure": "a calculated one from the Alexandria database"}, "values": {"filled_shells": {"Mn 3d": {"electrons_per_atom": 5.6, "centre_eV": -2.98, "lower_mark_eV": -5.8, "upper_mark_eV": -1.1}, "Co 3d": {"electrons_per_atom": 7.8, "centre_eV": -2.24, "lower_mark_eV": -5.1, "upper_mark_eV": -0.7}, "Zn 3d": {"electrons_per_atom": 10.0, "centre_eV": -7.59, "lower_mark_eV": -7.8, "upper_mark_eV": -7.3}, "N 2p": {"electrons_per_atom": 4.4, "centre_eV": -6.5, "lower_mark_eV": -8.2, "upper_mark_eV": -2.9}}, "states_at_the_fermi_level_per_eV_per_atom": 0.34, "mean_states_per_eV_per_atom_in_ranges_from_the_fermi_level": {"−1.5 to 0 eV": 0.63, "−0.3 to 0 eV": 0.42, "0 to 0.3 eV": 0.32, "0 to 1.5 eV": 0.57}, "shares_at_the_fermi_level_percent": {"Mn 3d": 40, "Co 3d": 35, "N 2p": 7, "Zn 3d": 1, "the rest": 17}, "states_at_the_fermi_level_per_eV_per_atom_of_its_element": {"Mn 3d": 0.34, "Co 3d": 0.59, "Zn 3d": 0.011, "N 2p": 0.12}}, "ground_state": {"method": "r²SCAN", "program": "our DFT code", "energy_above_hull_meV_per_atom": 71, "magnetic_order": "ferromagnetic", "kind_of_order_is_decided_in_this_method": false}, "notes_on_the_results": {"notes": ["Within 1.5 eV of the Fermi level the density of states, per eV and atom and averaged over about 0.1 eV, is highest (0.91) at +1.30 eV. Within 1.5 eV of the Fermi level it is lowest (0.30) at +0.10 eV.", "The remaining notes are on the crystal's structure and ground state.", "The magnetic order is undecided, since the lowest states are too close to rank with confidence."]}, "run_times": {"this_property": ["Our DFT code, r²SCAN single point with density of states (5 atoms, 810 k-points, 5,202-point k-mesh for the density of states, spin-polarised): 16 s on 16 vCPUs (AMD EPYC)."]}}